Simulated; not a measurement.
{"formula": "Sr6SnO8", "space_group": "Fm-3m", "property": "elastic stiffness", "method": {"name": "r²SCAN, from the stresses under strains of about 1% with the atoms relaxed, at 0 K", "program": "dft", "known_error": "In our tests of r²SCAN on semiconductors and insulators without moments, the bulk modulus was typically 6% from the measured one (167 crystals), and the shear modulus 4%, mostly too high (57)."}, "notes": ["The constants are the independent ones, in Voigt's notation.", "The first three moduli are a polycrystal's, as Hill's means of Reuss's and Voigt's bounds, and they give the sound speeds and the Debye temperature. The hydrostatic bulk modulus is a single crystal's, in the limit of zero pressure. The minimum conductivity is Cahill's estimate of what vibrations alone would carry in the same solid fully disordered, at high temperature, and isn't the crystal's.", "An elastically stable crystal can still have unstable vibrations.", "The values leave out spin–orbit coupling.", "The remaining notes are on the crystal's structure and ground state.", "The gap in r²SCAN is typically 20 to 30% too narrow, by our tests."], "structure": {"cell": {"a": 10.135}, "sites": [["Sr", "24d", 0, 0.25, 0.25], ["Sn", "4a", 0, 0, 0], ["O", "8c", 0.25, 0.25, 0.25], ["O", "24e", 0.2105, 0, 0]], "relaxed_in": "r²SCAN", "starting_structure": "a calculated one, made by putting other elements into a structure from the Materials Project or the Crystallography Open Database and relaxing it with the learned potential PET-OMat"}, "values": {"bulk_modulus_GPa": 92.5, "shear_modulus_GPa": 55.5, "young_modulus_GPa": 139, "poisson_ratio": 0.25, "elastically_stable": true, "elastic_constants_GPa": {"C11": 174, "C12": 51.5, "C44": 51.8}, "density_g_per_cm3": 4.93, "hydrostatic_bulk_modulus_GPa": 92.5, "bulk_modulus_bounds_GPa": [92.5, 92.5], "shear_modulus_bounds_GPa": [55.2, 55.7], "universal_anisotropy_index": 0.04, "bulk_over_shear_modulus": 1.67, "young_moduli_along_x_y_z_GPa": [151, 151, 151], "linear_compressibilities_along_x_y_z_per_TPa": [3.6, 3.6, 3.6], "longitudinal_sound_speed_km_per_s": 5.81, "transverse_sound_speed_km_per_s": 3.35, "mean_sound_speed_km_per_s": 3.72, "debye_temperature_K": 428, "minimum_lattice_thermal_conductivity_W_per_m_K": 1.0}, "ground_state": {"method": "r²SCAN", "program": "dft", "energy_above_hull_meV_per_atom": 31, "magnetic_order": "none"}, "run_times": {"this_property": ["r²SCAN relaxation in a fixed cell for the elastic constants, 2 runs (15 atoms, 4×4×4 k-mesh, 4 steps): 10 to 11 s each on 16 vCPUs (AMD EPYC)."]}}